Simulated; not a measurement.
{"formula": "LiVRuSi", "space_group": "F-43m", "property": "band gap", "method": {"name": "HSE06, without phonons or spin–orbit coupling, but for the values that name the coupling", "program": "dft", "known_error": "In our tests on 13 compounds of Ru, Rh or Os without moments, to which it gave under 2.3 eV, HSE06's gap was always wider than the measured one, by 0.35 eV on average."}, "notes": ["HSE06's band edges were sought on its k-mesh, at points where the ground state's bands lie at or near their edges, and where its own levels pointed to a narrower gap. So a place that symmetry doesn't fix is usually taken from those bands, and is only rough.", "Coordinates of k are in the reciprocal axes of the conventional cell."], "structure": {"cell": {"a": 5.821}, "sites": [["Li", "4a", 0, 0, 0], ["V", "4c", 0.25, 0.25, 0.25], ["Ru", "4b", 0.5, 0.5, 0.5], ["Si", "4d", 0.75, 0.75, 0.75]], "relaxed_in": "r²SCAN", "starting_structure": "a calculated one from the Open Quantum Materials Database"}, "values": {"band_gap_eV": 0.98, "gap_type": "indirect", "valence_top_at": "L", "conduction_bottom_at": "X", "least_direct_gap_eV": 1.47, "least_direct_gap_at": "near k = (0.87, 0.46, 0)", "band_gap_with_spin_orbit_eV": 0.98}, "ground_state": {"method": "r²SCAN", "program": "dft", "energy_above_hull_meV_per_atom": 9, "band_gap_eV": 0.34, "magnetic_order": "none"}, "notes_on_the_results": {"notes": ["Spin–orbit coupling doesn't change the gap in r²SCAN on this structure, and so is taken not to change HSE06's."]}, "run_times": {"this_property": ["HSE06 single point with band energies (4 atoms, 7×7×7 k-mesh, bands at 6 k-points): 6 s on 16 vCPUs (AMD EPYC).", "r²SCAN+SOC single point with band energies (4 atoms, 7×7×7 k-mesh, with a search for the band edges over many further k-points): 5 s on 4 vCPUs (AMD EPYC).", "Together these used 1.9 vCPU-minutes.", "Of these, the runs added for a study of the band edges with spin–orbit coupling (methods run: r²SCAN+SOC) used 20 vCPU-seconds.", "A calculation may also rest on runs that weren't added for it."]}}